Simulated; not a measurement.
{"formula": "NaAlVCl6", "space_group": "P-31c", "property": "effective masses", "method": {"name": "r²SCAN+U without spin–orbit coupling or phonons, as the bare bands' conductivity masses, averaged over each edge's carriers at 300 K", "program": "The DFT code and BoltzTraP2 26.3.1"}, "notes": ["A carrier's mass is the harmonic mean over directions.", "The distance to the next band is the least at one k-point, among the states within 0.1 eV of the edge.", "The masses are averaged over magnetic domains.", "The moments are held in their order, which a real crystal may have lost at 300 K. Another order, even of nearly the same energy, can halve or double a heavy mass.", "These masses can depend strongly on the U, and with the same U two codes differed by a quarter in one of our tests. Real carriers in such a crystal may hop as small polarons, which are left out.", "The remaining notes are on the crystal's structure and ground state.", "In our tests on five chlorides and bromides, the gap in r²SCAN with a U was up to 1.5 eV too narrow.", "r²SCAN+U can choose the wrong magnetic order, or give one to a crystal that really has none."], "caution": "Some of these results are doubtful; see the notes after them.", "values": {"electron_mass_mₑ": 21, "electron_masses_by_direction_mₑ": {"in the ab plane": 21, "along c": 22}, "electron_density_of_states_mass_mₑ": 15, "effective_density_of_conduction_states_at_300_K_per_cm3": 1.5e+21, "distance_to_the_next_conduction_band_of_its_spin_eV": 0.0, "hole_mass_mₑ": 23, "hole_masses_by_direction_mₑ": {"in the ab plane": 19, "along c": 40}, "hole_density_of_states_mass_mₑ": 15, "effective_density_of_valence_states_at_300_K_per_cm3": 1.4e+21, "distance_to_the_next_valence_band_of_its_spin_eV": 0.0}, "structure": {"cell": {"a": 6.246, "c": 12.148}, "sites": [["Na", "2b", 0, 0, 0], ["Al", "2c", "1/3", "2/3", 0.25], ["V", "2d", "2/3", "1/3", 0.25], ["Cl", "12i", 0.0188, 0.3702, 0.1393]], "relaxed_in": "r²SCAN+U (U = 1 eV on V)", "starting_structure": "a calculated one from the Alexandria database"}, "ground_state": {"method": "r²SCAN+U", "program": "dft", "energy_above_hull_meV_per_atom": 26, "magnetic_order": "antiferromagnetic"}, "notes_on_the_results": {"notes": ["The magnetic cell is twice as large as the crystal's primitive cell. That folds the bands, so the next band can be the same one, brought from another wavevector."], "on_the_method": {"known_error": "We have no test on magnets or on bands as narrow as its electrons' and holes', whose masses depend strongly on the functional and the U, and whose real carriers often hop as small polarons."}}, "run_times": {"this_property": ["r²SCAN+U single point with band energies, 5 runs (36 atoms, 54 k-points, spin-polarised): from 33 s (bands at 25 k-points) to 5.1 min (bands at 320 k-points) on 16 vCPUs, summing to 14 min.", "BoltzTraP2, band interpolation and Boltzmann transport (36 atoms, 28 bands, 183 irreducible k-points): 7 s on 4 vCPUs (AMD EPYC).", "Together these used 3.6 vCPU-hours."]}}